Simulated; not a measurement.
{"formula": "K2BiCu3F12", "space_group": "R-3m", "property": "magnetic ground state among collinear orders", "method": {"name": "r²SCAN", "program": "dft", "known_error": "On oxides and halides that come out as metals without a U in our tests, it told rightly whether a magnet has a net moment or is an antiferromagnet in 25 of 44, and gave moments to 32 of 38 that have no magnetic order. Its competing phases and elements may have used any of our builds. Put on one zero, their energies agreed within 0.13 meV per atom in nine of ten, but about one magnetic run in fifty ended in another state."}, "notes": ["The moments are spins alone, and a site's is that within a sphere whose radius is about 0.4 of its atom's shortest bond.", "A label such as F1 counts that element's sites, in the structure's order.", "The values with spin–orbit coupling rest on a further run, with no atom moved and the spins started along c. All the others leave it out.", "Without a U, r²SCAN can turn an insulating oxide or halide with moments into a metal.", "r²SCAN can give a metal moments that are too large, or that the real one lacks, and can choose the wrong order."], "caution": "Some of these results are doubtful; see the notes after them.", "values": {"magnetic_order": "ferromagnetic", "kind_of_order_is_decided_in_this_method": false, "net_moment_μB_per_formula_unit": 4.0, "magnetisation_T": 0.18, "site_moments_μB": {"Cu": 0.95, "F1": 0.1, "F2": 0.09}, "spin_polarisation_at_fermi_level_percent": -100, "whole_band_gap_of_the_insulating_spin_eV": 3.81, "with_spin_orbit": {"sizes_of_spin_moments_μB": {"Cu": 0.95}, "net_spin_moment_μB_per_formula_unit": 3.99}, "without_it_on_the_same_k_points": {"sizes_of_spin_moments_μB": {"Cu": 0.95}, "net_spin_moment_μB_per_formula_unit": 4.0}, "list_of_orders": [{"order": "parallel spins", "energy_meV_per_magnetic_atom": 0}, {"order": "spins opposed in none of the Cu–Cu pairs at 3.74 Å and all at 5.69 Å", "energy_meV_per_magnetic_atom": 0.4}, {"order": "spins opposed in 1/3 of the Cu–Cu pairs at 3.74 Å and 1/3 at 5.69 Å", "energy_meV_per_magnetic_atom": 11.7}, {"order": "spins opposed in 1/3 of the Cu–Cu pairs at 3.74 Å and 1/6 at 5.69 Å", "energy_meV_per_magnetic_atom": 11.7}]}, "structure": {"cell": {"a": 7.487, "c": 15.777}, "sites": [["K", "6c", 0, 0, 0.3893], ["Bi", "3a", 0, 0, 0], ["Cu", "9d", 0.5, 0, 0.5], ["F", "18h", 0.1243, 0.8757, 0.1461], ["F", "18h", 0.1566, 0.8434, 0.714]], "relaxed_in": "r²SCAN", "starting_structure": "a calculated one from the Alexandria database"}, "ground_state": {"method": "r²SCAN", "program": "dft", "energy_above_hull_meV_per_atom": 52}, "notes_on_the_results": {"notes": ["By their coarse meshes of k-points, the list's energies can be several meV off.", "The polarisation is averaged over about 0.1 eV, and is negative since it favours the minority spin.", "The magnetic order is undecided, since the lowest states are too close to rank with confidence. One of them has opposed spins and no net moment, and the values are for another. The pairs that F bridges at over 140° are Cu–F–Cu at 3.74 Å (143°).", "This is the lowest state found from nine collinear starts. The list's distances and energies, per Cu, are from rougher runs with fewer k-points, on the structure relaxed from parallel spins. With the full k-points, and relaxed only where that promised a gain, the best other state lies 0.4 meV per Cu higher. The list leaves out further states, from +43 up.", "It is a half-metal, with its gap in the majority spin."]}}